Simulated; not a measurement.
{"material": "amorphous SiO₂/largely crystalline HfO₂ with an oxide layer of 75% B and 25% Ba", "family": "dipole layers between amorphous silica and largely crystalline hafnia", "design": {"dopant": "B", "codopant": "Ba", "share": 25}, "added_cations_1e14_per_cm2": {"B": 5.44, "Ba": 1.81}, "method": "Learned potentials made this structure. NEP89 quenched the two films, and PET-MAD relaxed them, and then, with every mass set to 25 u, melted the middle of the stack at 5000 K, held it at 3200 K for 4.5 ps, cooled it to 1400 K in 9 ps and then to 100 K, and relaxed it. r²SCAN at 500 eV (PAW, Γ point, dipole correction) then relaxed it for up to 12 steps, towards 0.12 eV/Å. Atoms tagged 0 stayed where the potentials put them, and those tagged 2 moved as one body. The undoped stacks' and crystalline oxides' values were calculated beforehand in the DFT code, with the same PAW files. A threshold shift is the vacuum step of a blank, which is the same stack with a layer of HfO₂, less this stack's.", "check_against_measurements": "This method missed its check: for six elements, differences between mean shifts were 0.32 V off, where 0.25 was allowed and predicting no change gives 0.44. That supports a large change's direction, and not its size. The other quantities are unchecked. No measured shift was compared for B. No measured shift was compared for Ba.", "limits": "There is no silicon channel, gate metal or fixed charge, and the layer was put at the interface by hand. The potentials have no explicit long-range electrostatics. PET-MAD's energies favour large dipoles more than r²SCAN's do, so it probably exaggerates differences between layers. The slab's free faces can set its gap. The melt's height is fixed by an assumed volume for each oxide, which the added thickness mostly repeats.", "note": "This is one small glass. Its step scatters from glass to glass by 0.6 to 1.2 V, depending on the layer, so only the mean of many is a prediction. A state's shares are as the DFT code divides it among the atoms, and another division would give other shares.", "zero_of_the_shifts": "The blank only adds HfO₂ to HfO₂, which should shift nothing, yet its vacuum step lies 0.26 ± 0.05 V from that of the stack with no layer, for an unknown cause. So the zero of these shifts is unsure by about that much, and those from the blank were mostly more negative than the measured ones.", "threshold_shift_of_all_cells_V": {"mean": -0.662, "standard_error": 0.083, "cells": 128, "mean_from_the_stack_with_no_layer": -0.397}, "r2SCAN": {"vacuum_step_hafnia_less_silica_eV": -1.191, "slab_gap_eV": 4.389, "highest_filled_state_shares": {"O": 0.93, "Si": 0.0, "Hf": 0.01, "B": 0.04, "Ba": 0.01}, "lowest_empty_state_shares": {"O": 0.4, "Si": 0.0, "Hf": 0.6, "B": 0.0, "Ba": 0.0}, "threshold_shift_V": -0.099, "largest_force_left_eV_per_angstrom": 0.633, "dopants": {"B": {"effective_coordination_number": 2.74, "oxygen_bond_angstrom": 1.352, "share_of_its_oxygens_on_Si": 0.07, "share_of_its_oxygens_on_Hf": 0.64}, "Ba": {"effective_coordination_number": 7.0, "oxygen_bond_angstrom": 2.811, "share_of_its_oxygens_on_Si": 0.33, "share_of_its_oxygens_on_Hf": 0.53}}, "Si_O_Si_bridges": 48, "oxygens_on_one_Si": 1, "O_O_bonds": 0}, "structure_from_the_learned_potentials": {"cell_angstrom": [10.5, 10.5, 29.0], "elements": "O O O Si O Si Si Si Si O O O Si O O Si O O Si O Si O O Si O Si O Si O Si O O O O O Si O O Si O Si O O O O O O Si O O O O O O O Si O Si Si Si Si O Si O O O O O Si O O O O Hf O Hf Hf O O O O O O O O O Hf Hf O O O Hf O Hf O O O O Hf O Hf O O O Hf O Hf Hf O O O O Hf Hf Hf O Hf Hf O Hf O O O Hf Hf Hf O O O Hf O Hf O O O O O O O O Hf O O O B O B O O O O B O Ba O B O Ba O B O O B", "tags": "1010011110010111110000110000100011111101010100100001000111101011010101002212212212222111212111222221221121112122122111121111221212211121211112221111111111111111111", "positions_angstrom": [[2.947, 5.316, 10.161], [8.64, 5.703, 7.608], [2.19, 9.795, 9.241], [5.654, 4.928, 6.799], [6.681, 10.021, 8.908], [5.94, 0.95, 9.24], [0.708, 4.168, 11.922], [2.616, 6.312, 11.417], [1.652, 4.83, 9.281], [6.353, 4.644, 8.245], [8.553, 8.902, 7.49], [1.056, 2.662, 12.339], [1.719, 0.686, 8.589], [8.403, 1.028, 12.018], [8.046, 6.228, 12.013], [9.296, 10.288, 11.472], [4.767, 0.679, 10.313], [0.326, 0.136, 11.847], [2.967, 1.622, 6.02], [2.766, 3.223, 5.709], [8.082, 9.222, 8.988], [2.188, 3.916, 8.078], [7.922, 7.809, 9.803], [1.373, 1.328, 11.45], [8.873, 7.211, 5.461], [7.969, 4.474, 8.455], [9.904, 9.843, 5.449], [2.728, 4.519, 6.663], [9.717, 4.475, 12.445], [0.227, 0.651, 5.99], [0.451, 7.987, 6.831], [4.494, 1.259, 5.527], [7.354, 3.538, 12.118], [9.143, 10.101, 9.861], [8.414, 4.586, 9.987], [2.796, 8.337, 9.448], [1.27, 1.6, 9.845], [6.286, 7.968, 11.862], [8.563, 2.838, 6.067], [2.857, 0.975, 11.797], [8.208, 5.837, 6.038], [6.979, 1.957, 10.029], [2.876, 1.287, 7.614], [5.85, 1.43, 12.426], [8.455, 3.114, 7.681], [5.592, 3.574, 5.933], [1.665, 5.412, 12.394], [9.53, 8.482, 6.277], [0.432, 0.506, 7.606], [6.58, 5.996, 5.99], [1.726, 0.815, 5.328], [1.938, 7.61, 10.668], [4.114, 5.325, 6.924], [0.811, 6.047, 8.617], [7.326, 1.817, 5.652], [7.79, 7.718, 11.405], [4.453, 9.533, 12.42], [4.409, 0.665, 12.113], [4.726, 8.195, 11.586], [1.43, 6.865, 7.365], [7.132, 1.983, 11.646], [1.761, 5.754, 6.214], [8.359, 4.68, 11.587], [0.63, 4.155, 10.306], [8.563, 4.352, 5.382], [3.917, 6.894, 12.189], [5.712, 1.647, 7.766], [4.327, 8.306, 10.011], [5.797, 2.002, 6.195], [8.768, 8.838, 12.103], [2.737, 7.598, 7.995], [9.898, 2.016, 5.686], [8.247, 3.044, 21.858], [9.721, 10.042, 23.243], [8.156, 8.788, 16.206], [9.722, 3.043, 23.243], [1.883, 8.292, 22.14], [6.842, 8.25, 20.044], [0.517, 4.791, 23.611], [2.996, 6.542, 21.855], [1.658, 4.748, 19.987], [5.718, 6.544, 21.662], [8.576, 1.294, 23.672], [3.324, 4.793, 23.67], [8.245, 6.546, 21.859], [5.666, 3.433, 15.641], [5.403, 3.008, 19.535], [2.82, 8.328, 18.254], [0.516, 8.293, 23.614], [3.496, 3.12, 14.801], [5.716, 10.043, 21.662], [5.41, 9.994, 19.557], [4.292, 8.216, 19.739], [0.269, 6.548, 19.522], [0.47, 3.042, 21.655], [5.765, 1.292, 23.618], [2.999, 3.043, 21.855], [8.576, 8.295, 23.672], [4.47, 3.042, 23.245], [4.317, 1.243, 19.683], [7.134, 1.294, 22.147], [3.323, 1.294, 23.669], [1.698, 6.494, 18.084], [1.567, 3.069, 17.992], [7.135, 4.794, 22.145], [9.369, 10.029, 17.78], [5.487, 6.561, 19.557], [0.278, 10.057, 19.535], [0.467, 10.042, 21.656], [4.044, 3.047, 18.009], [0.468, 6.543, 21.657], [8.577, 4.795, 23.671], [8.099, 8.233, 18.369], [7.132, 8.294, 22.149], [1.886, 4.791, 22.14], [1.611, 1.299, 19.952], [2.842, 4.713, 18.294], [2.908, 1.274, 18.107], [9.671, 4.832, 19.825], [4.467, 10.042, 23.246], [1.617, 8.299, 19.973], [6.857, 9.99, 18.205], [9.604, 8.318, 19.722], [8.22, 4.866, 18.393], [1.884, 1.293, 22.139], [9.721, 6.543, 23.243], [9.364, 6.525, 17.923], [5.765, 4.792, 23.616], [3.931, 5.047, 16.123], [4.468, 6.541, 23.246], [5.72, 3.042, 21.661], [8.127, 1.327, 18.294], [6.866, 4.708, 19.951], [3.245, 1.151, 16.096], [3.323, 8.293, 23.668], [4.33, 4.857, 19.69], [0.516, 1.294, 23.611], [6.849, 1.43, 19.944], [6.892, 6.568, 18.125], [9.585, 1.204, 19.723], [0.241, 3.005, 19.531], [2.995, 10.043, 21.856], [8.245, 10.044, 21.859], [5.764, 8.293, 23.621], [6.663, 3.644, 16.539], [4.241, 6.649, 17.726], [4.638, 6.285, 16.398], [1.611, 10.033, 18.044], [2.56, 8.199, 16.081], [6.669, 2.972, 17.799], [7.669, 4.517, 16.362], [4.367, 3.86, 15.508], [0.432, 7.283, 15.079], [8.407, 6.558, 14.945], [8.128, 0.752, 16.232], [3.576, 1.71, 14.891], [4.05, 0.923, 13.904], [5.237, 9.627, 15.487], [9.213, 3.058, 18.117], [8.591, 10.036, 16.557], [4.133, 9.93, 17.914], [5.443, 6.94, 15.611], [1.484, 7.725, 15.577]]}, "structure_after_r2SCAN": {"cell_angstrom": [10.5, 10.5, 29.0], "elements": "O O O Si O Si Si Si Si O O O Si O O Si O O Si O Si O O Si O Si O Si O Si O O O O O Si O O Si O Si O O O O O O Si O O O O O O O Si O Si Si Si Si O Si O O O O O Si O O O O Hf O Hf Hf O O O O O O O O O Hf Hf O O O Hf O Hf O O O O Hf O Hf O O O Hf O Hf Hf O O O O Hf Hf Hf O Hf Hf O Hf O O O Hf Hf Hf O O O Hf O Hf O O O O O O O O Hf O O O B O B O O O O B O Ba O B O Ba O B O O B", "tags": "1010011110010111110000110000100011111101010100100001000111101011010101002212212212222111212111222221221121112122122111121111221212211121211112221111111111111111111", "positions_angstrom": [[2.944, 5.342, 10.189], [8.64, 5.703, 7.608], [2.147, 9.775, 9.203], [5.654, 4.928, 6.799], [6.681, 10.021, 8.908], [6.022, 0.988, 9.206], [0.746, 4.078, 11.89], [2.574, 6.333, 11.446], [1.67, 4.84, 9.281], [6.353, 4.644, 8.245], [8.553, 8.902, 7.49], [1.135, 2.58, 12.322], [1.719, 0.686, 8.589], [8.673, 1.074, 11.972], [8.087, 6.212, 11.991], [9.389, 10.229, 11.441], [4.777, 0.892, 10.228], [0.422, -0.019, 11.831], [2.967, 1.622, 6.02], [2.766, 3.223, 5.709], [8.082, 9.222, 8.988], [2.188, 3.916, 8.078], [7.918, 7.801, 9.78], [1.422, 1.224, 11.428], [8.873, 7.211, 5.461], [7.969, 4.474, 8.455], [9.904, 9.843, 5.449], [2.728, 4.519, 6.663], [9.752, 4.428, 12.394], [0.227, 0.651, 5.99], [0.451, 7.987, 6.831], [4.494, 1.259, 5.527], [7.401, 3.425, 12.084], [9.173, 10.064, 9.843], [8.407, 4.576, 9.99], [2.753, 8.332, 9.46], [1.24, 1.58, 9.843], [6.24, 7.919, 11.778], [8.563, 2.838, 6.067], [2.867, 0.714, 11.639], [8.208, 5.837, 6.038], [7.126, 1.918, 9.976], [2.876, 1.287, 7.614], [6.198, 0.966, 12.259], [8.455, 3.114, 7.681], [5.592, 3.574, 5.933], [1.63, 5.382, 12.397], [9.53, 8.482, 6.277], [0.432, 0.506, 7.606], [6.58, 5.996, 5.99], [1.726, 0.815, 5.328], [1.872, 7.599, 10.66], [4.114, 5.325, 6.924], [0.811, 6.047, 8.617], [7.326, 1.817, 5.652], [7.745, 7.681, 11.373], [4.542, 9.645, 12.47], [4.493, 0.749, 11.9], [4.677, 8.261, 11.658], [1.43, 6.865, 7.365], [7.313, 1.869, 11.59], [1.761, 5.754, 6.214], [8.355, 4.641, 11.595], [0.666, 4.108, 10.283], [8.563, 4.352, 5.382], [3.826, 6.982, 12.25], [5.712, 1.647, 7.766], [4.255, 8.388, 10.083], [5.797, 2.002, 6.195], [8.755, 8.806, 12.082], [2.737, 7.598, 7.995], [9.898, 2.016, 5.686], [9.022, 3.72, 21.182], [10.496, 10.719, 22.567], [9.006, 9.442, 15.517], [10.498, 3.72, 22.567], [2.659, 8.969, 21.464], [7.632, 8.943, 19.36], [1.292, 5.468, 22.935], [3.772, 7.219, 21.179], [2.42, 5.453, 19.313], [6.493, 7.221, 20.986], [9.351, 1.971, 22.996], [4.1, 5.47, 22.994], [9.02, 7.223, 21.183], [6.37, 4.15, 14.992], [6.183, 3.7, 18.866], [3.626, 9.031, 17.622], [1.291, 8.97, 22.938], [4.116, 3.885, 14.306], [6.492, 10.72, 20.986], [6.216, 10.7, 18.889], [5.078, 8.928, 19.114], [1.056, 7.224, 18.829], [1.245, 3.719, 20.979], [6.54, 1.969, 22.942], [3.774, 3.72, 21.179], [9.351, 8.972, 22.996], [5.246, 3.718, 22.569], [5.098, 1.943, 19.069], [7.909, 1.971, 21.471], [4.099, 1.97, 22.992], [2.484, 7.194, 17.389], [2.334, 3.771, 17.347], [7.911, 5.47, 21.469], [10.158, 10.728, 17.102], [6.266, 7.261, 18.896], [1.032, 10.728, 18.864], [1.243, 10.718, 20.98], [4.817, 3.726, 17.359], [1.243, 7.22, 20.98], [9.352, 5.472, 22.995], [8.877, 8.902, 17.664], [7.907, 8.971, 21.472], [2.661, 5.468, 21.464], [2.372, 1.988, 19.288], [3.622, 5.402, 17.624], [3.671, 1.958, 17.52], [10.428, 5.519, 19.133], [5.243, 10.719, 22.57], [2.386, 8.965, 19.309], [7.631, 10.656, 17.496], [10.375, 8.985, 19.021], [8.976, 5.537, 17.7], [2.66, 1.97, 21.463], [10.496, 7.22, 22.567], [10.16, 7.184, 17.196], [6.54, 5.469, 22.94], [4.687, 5.795, 15.54], [5.244, 7.218, 22.57], [6.495, 3.719, 20.985], [8.908, 2.013, 17.592], [7.645, 5.378, 19.275], [3.881, 1.857, 15.518], [4.098, 8.97, 22.992], [5.105, 5.555, 19.022], [1.291, 1.97, 22.935], [7.627, 2.096, 19.243], [7.679, 7.241, 17.465], [10.351, 1.888, 19.04], [0.999, 3.698, 18.854], [3.771, 10.72, 21.18], [9.02, 10.721, 21.183], [6.539, 8.97, 22.945], [7.412, 4.359, 15.846], [5.038, 7.397, 17.113], [5.399, 7.036, 15.778], [2.386, 10.709, 17.41], [3.508, 9.008, 15.454], [7.445, 3.679, 17.107], [8.426, 5.215, 15.646], [5.074, 4.593, 14.93], [1.583, 8.07, 14.121], [9.671, 7.174, 14.354], [8.902, 1.414, 15.541], [4.055, 2.479, 14.332], [4.251, 1.769, 13.206], [6.059, 10.306, 14.811], [9.998, 3.741, 17.417], [9.391, 10.708, 15.87], [4.918, 10.654, 17.285], [6.178, 7.694, 14.987], [2.538, 8.541, 14.774]]}, "run_times": ["melt and quench of 2 cells with the learned potential PET-MAD, 64 runs (163 atoms): 2,264 to 5,945 s each on 4 vCPUs (AMD EPYC, Intel Xeon).", "r²SCAN relaxation, 128 runs (163 atoms): 100 to 1,123 s each on 16 vCPUs (AMD EPYC, Intel Xeon).", "HSE06 single point, 4 runs (163 atoms): 363 to 443 s each on 16 vCPUs (AMD EPYC)."]}